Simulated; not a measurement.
{"formula": "Ba4AgN", "space_group": "P2_1/c", "property": "Bader charges", "method": {"name": "r²SCAN, with Bader's analysis of the density", "program": "our DFT code", "known_error": "In our tests on over 100 crystals, our DFT code's and VASP's mean charges of an element differed by 0.01 e in the median, and by about 0.3 e at most, in perchlorates, where our DFT code's match a calculation with all the electrons."}, "notes": ["Sites are numbered by element in the order of the structure's list, and are given only where an element's atoms differ by 0.05 e or more.", "A Bader charge is not an oxidation state: in a salt it's usually smaller, and in an alloy it also counts how the atoms share the space.", "Our own script averages the atoms' charges, and gives any maximum of the density on a bond between two like atoms of a non-metal or metalloid to those atoms.", "Electrons between the atoms, as in an electride, count as an atom's unless the density has a maximum there."], "values": {"mean_charges_e": {"Ba": 0.81, "Ag": -1.29, "N": -1.85}, "charges_of_unlike_sites_e": {"Ba1": 0.84, "Ba2": 0.77, "Ba3": 0.92, "Ba4": 0.72}, "mean_basin_volumes_Å3": {"Ba": 46.8, "Ag": 46.9, "N": 23.7}, "electrons_outside_the_atoms_per_formula_unit": 0.11}, "structure": {"cell": {"a": 6.821, "b": 11.957, "c": 14.016, "beta": 113.93}, "sites": [["Ba", "4e", -0.0186, 0.243, 0.4188], ["Ba", "4e", 0.261, 0.5756, 0.8588], ["Ba", "4e", 0.2702, 0.5887, 0.3736], ["Ba", "4e", 0.3134, 0.2406, 0.7485], ["Ag", "4e", 0.1989, 0.016, 0.0922], ["N", "4e", 0.0632, 0.7447, 0.7673]], "relaxed_in": "r²SCAN", "starting_structure": "a calculated one from the Alexandria database"}, "ground_state": {"method": "r²SCAN", "program": "our DFT code", "energy_above_hull_meV_per_atom": 44, "magnetic_order": "none"}, "notes_on_the_results": {"notes": ["The density has maxima away from the nuclei, whose 0.11 electrons per formula unit belong to no atom."]}, "run_times": {"this_property": ["Our DFT code, r²SCAN single point with Bader charges (24 atoms, 90 k-points): 25 s on 16 vCPUs (AMD EPYC)."]}}